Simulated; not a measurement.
{"material": "amorphous La₆₃Al₁₉Hf₉Y₉ oxynitride with 32% N", "nominal_atomic_percent": {"Al": 8.15, "Hf": 3.86, "La": 27.02, "N": 18.28, "O": 38.84, "Y": 3.86}, "how_its_cells_were_made": "The learned potential PET-MAD-S 1.6 cooled 6 melts of about 98 atoms (starting temperature 3900 to 4200 K) at 87 to 93 K/ps, with its pressure corrected to DFT's, to 45% of their starting temperature, and then to 300 K in a few ps. VASP, in r²SCAN+rVV10 without spin, then relaxed each glass's atoms and volume at 0 K. Springs kept the hot anions from pairing. So fast a quench leaves more disorder than a real glass has, and the composition may really crystallise or unmix.", "cell": "Number 2 of 6. One cell's values scatter about the glass's.", "atoms_in_the_cell": {"Al": 8, "Hf": 4, "La": 27, "N": 18, "O": 38, "Y": 3}, "structure": {"method": "A learned potential's quench, last relaxed in r²SCAN+rVV10 by our DFT code.", "cubic_cell_side_angstrom": 11.754, "positions_angstrom": {"Al": [[4.89, 2.3, 10.93], [11.03, 9.04, 0.16], [5.82, 7.34, 0.76], [7.29, 8.1, 7.78], [7.33, 0.38, 11.37], [3.76, 0.12, 11.53], [11.21, 5.59, 4.43], [7.66, 5.58, 5.78]], "Hf": [[0.15, 8.56, 2.91], [1.58, 11.31, 2.48], [10.33, 2.26, 9.63], [0.08, 5.87, 1.19]], "La": [[8.94, 7.08, 11.24], [8.33, 9.47, 2.22], [7.03, 4.85, 9.42], [5.3, 4.1, 2.5], [2.04, 9.76, 5.76], [9.94, 3.98, 6.85], [7.49, 1.51, 8.08], [0.35, 0.91, 7.04], [3.55, 1.46, 4.77], [6.01, 10.47, 6.0], [11.56, 2.48, 3.75], [7.78, 2.1, 4.34], [2.85, 8.8, 0.87], [5.07, 7.83, 3.77], [5.77, 9.45, 10.18], [0.57, 6.32, 9.77], [10.34, 0.31, 0.96], [3.71, 5.5, 10.78], [10.76, 7.76, 6.69], [8.63, 5.98, 2.96], [1.49, 9.65, 9.45], [9.7, 10.92, 5.47], [4.99, 3.9, 6.63], [3.71, 0.89, 8.25], [9.16, 3.51, 0.73], [1.68, 2.64, 0.21], [9.5, 10.13, 9.12]], "N": [[3.33, 11.53, 1.55], [11.22, 8.4, 10.16], [5.62, 8.88, 7.94], [2.52, 2.28, 6.8], [7.45, 3.76, 6.16], [10.97, 4.83, 2.71], [5.55, 0.7, 11.63], [11.3, 10.06, 6.76], [8.82, 3.44, 8.96], [10.06, 0.61, 8.57], [10.48, 7.66, 1.4], [3.18, 1.59, 10.55], [3.45, 5.26, 8.19], [9.47, 5.85, 5.22], [1.57, 4.98, 11.68], [6.41, 9.82, 3.72], [1.9, 9.49, 3.4], [0.5, 10.13, 1.03]], "O": [[7.26, 6.38, 7.33], [2.64, 7.65, 10.44], [7.67, 11.42, 1.24], [3.87, 8.07, 5.61], [1.32, 0.49, 4.43], [8.65, 1.54, 11.24], [10.55, 5.41, 11.4], [4.19, 3.8, 4.48], [1.94, 11.26, 7.93], [5.72, 2.9, 9.45], [7.63, 3.93, 2.62], [9.51, 9.95, 11.69], [7.43, 7.42, 1.44], [0.61, 1.29, 1.91], [5.68, 1.52, 3.36], [7.76, 5.02, 11.54], [5.73, 6.99, 10.81], [10.25, 1.83, 5.54], [6.67, 6.19, 4.42], [8.47, 9.07, 6.85], [1.39, 7.25, 1.84], [3.87, 11.21, 5.86], [4.72, 6.37, 1.72], [11.18, 2.22, 11.47], [3.54, 10.38, 10.59], [0.02, 7.29, 4.53], [5.41, 1.6, 6.77], [0.02, 2.98, 8.39], [0.31, 4.34, 5.35], [11.45, 5.77, 7.74], [9.6, 1.78, 2.64], [5.26, 9.02, 0.97], [1.75, 8.18, 7.71], [8.0, 8.19, 9.41], [10.32, 9.88, 3.43], [7.38, 11.25, 9.79], [7.76, 0.31, 6.06], [4.53, 3.6, 0.32]], "Y": [[5.58, 11.46, 2.13], [1.58, 4.22, 7.24], [3.78, 7.44, 7.67]]}}, "density": {"method": "The volume that VASP's r²SCAN+rVV10 gave after the learned potential's quench.", "known_error": "It was 4% from the measured density (root mean square) in 45 oxide glasses and dense films.", "g_per_cm3": 5.94}, "thermal_conductivity": {"method": "Calculated by the harmonic theory of Allen and Feldman, in r²SCAN+rVV10 without spin, by our plane-wave PAW DFT code. That relaxed the cell's atoms again at its volume, to 0.003 eV/Å, and found its force constants by perturbation theory, at 500 eV and Γ. They were interpolated to 4×4×4 wavevectors, with the long-ranged forces of the Born charges. A mode's diffusivity sums its couplings to the others by the heat flux, and we gave that sum's delta function a Gaussian's standard deviation of 0.92 meV, which is four spacings of the lower half of the modes. The modes have Bose–Einstein statistics, and the structure is frozen at every temperature. Anharmonicity, the long free paths of sound waves, any electrons' heat and a film's interfaces are left out.", "known_error": "It usually reads low, and it failed its check on films. For about 55 bulk oxide glasses at room temperature, it gave a median 0.8 of the measured value, and 0.65 to 1.1 for eight in ten. About a quarter of those were measured as diffusivities, which we multiplied by our own heat capacities. For 19 oxide and nitride films the median was 0.8 too, but that range was 0.5 to 1.6, and it predicted the changes between one laboratory's films no better than assuming none. In–Zn and In–Ga–Zn oxides read 0.45 to 0.75, and no oxide of Hf or Zr could be checked. Other temperatures are nearly unchecked, and the cold values can be much lower still, as Si₃N₄'s was at 100 K.", "cautions": ["Some of these results are doubtful; see the notes after them."], "at_300_k_w_per_m_k": 0.699, "along_x_y_and_z_at_300_k_w_per_m_k": [0.693, 0.695, 0.71], "by_temperature_w_per_m_k": {"100 K": 0.398, "150 K": 0.521, "200 K": 0.604, "250 K": 0.661, "300 K": 0.699, "400 K": 0.746, "500 K": 0.77, "600 K": 0.785}, "notes_on_the_results": {"cautions": ["In this cell, some interpolated modes away from Γ are imaginary, and are left out."]}}, "dielectric_response": {"method": "Perturbation theory in r²SCAN+rVV10 by our DFT code, on a shifted 2×2×2 mesh, with the ions' part from the harmonic modes at Γ. One soft mode can dominate that part in a cell.", "known_error": "These weren't themselves checked against measurements. In 356 oxide cells both constants were a median 2% above those of a method in VASP, whose static constant erred by about 25% against measured oxides. That one was 1.6 to 1.8 times too high for five of nine films with much La or Zr, and only 0.4 to 0.6 of the four highest measured constants, those of Nb₂O₅, SrTa₂O₆, LaLuO₃ and a bismuth borate.", "electronic_dielectric_constant": 4.83, "static_dielectric_constant": 21.8, "mean_born_charges_e": {"Al": 2.53, "Hf": 3.94, "La": 3.98, "N": -3.1, "O": -2.59, "Y": 3.58}}, "run_times": ["r²SCAN+rVV10 relaxation, perturbation theory with a field and Allen–Feldman sums in our DFT code (98 atoms): 806 s on 16 vCPUs (AMD EPYC)."]}